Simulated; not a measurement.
{"formula": "C12H11Br2HgN9O", "space_group": "P-1", "property": "orbital make-up of the electronic states", "method": {"name": "r²SCAN+rVV10, with Löwdin's projections of the states", "program": "our DFT code", "known_error": "In our tests on 61 crystals, our DFT code and VASP agreed within 0.05 eV on a centre and 1 point on a share nine times in ten, but another choice of orbitals often changes a share by 10 to 60% of itself, and typically moves a centre by 0.1 eV, or by 0.3 for an early metal's d and 0.7 for a metal's p."}, "notes": ["Our DFT code projects the states on free atoms' orbitals, made orthogonal by Löwdin's method, and our own script averages over energy, so counts and shares are approximate.", "A shell's centre is the mean energy of the middle 80% of its filled states, over all its element's atoms, and its marks are the means around their 10% and 90% points. Its count includes its share of the bonds, so a formally empty shell has one too.", "What a shell has below the lowest energy that is counted, as in the 2s bands of N, O and F, is left out, so its count can be short.", "Energies are from the valence-band top, and states are counted down to −12 eV, or −17 for Hg 5d. A shell may have gaps between its marks, so its centre is a mean and needn't be a level. Weight in a distant band can pull a mark far out, and the centre too.", "The shares of the highest filled and the lowest empty state are means over any states that are degenerate with them. Those within 0.3 eV can differ, since a flatter band nearby can outweigh that state.", "The rest of the states lies in shells that aren't named, such as most elements' outer s, or in no orbital, as between the atoms. Most metals' empty p shells aren't projected on, so their neighbours' counts and shares take in part of that weight.", "These states are calculated without spin–orbit coupling, which would split Br 4p and Hg 5d.", "The remaining notes are on the crystal's structure and ground state.", "In a crystal of molecules, the gap in r²SCAN+rVV10 was typically 35 to 45% narrower than by G₀W₀ in our tests."], "values": {"filled_shells": {"Hg 5d": {"electrons_per_atom": 9.9, "centre_eV": -4.9, "lower_mark_eV": -5.5, "upper_mark_eV": -3.1}, "C 2p": {"electrons_per_atom": 2.6, "centre_eV": -4.62, "lower_mark_eV": -9.0, "upper_mark_eV": -0.5}, "O 2p": {"electrons_per_atom": 5.0, "centre_eV": -2.64, "lower_mark_eV": -6.3, "upper_mark_eV": -0.4}, "N 2p": {"electrons_per_atom": 3.3, "centre_eV": -4.04, "lower_mark_eV": -9.3, "upper_mark_eV": -0.5}, "H 1s": {"electrons_per_atom": 0.6, "centre_eV": -5.83, "lower_mark_eV": -9.2, "upper_mark_eV": -3.8}, "Br 4p": {"electrons_per_atom": 5.5, "centre_eV": -0.74, "lower_mark_eV": -2.9, "upper_mark_eV": -0.1}}, "shares_within_0.3_eV_of_the_valence_band_top_percent": {"Br 4p": 46, "C 2p": 25, "N 2p": 21, "Hg 5d": 3, "O 2p": 3, "the rest": 2}, "shares_within_0.3_eV_of_the_conduction_band_bottom_percent": {"C 2p": 63, "N 2p": 33, "the rest": 3}, "shares_of_the_highest_filled_state_percent": {"Br 4p": 42, "C 2p": 30, "N 2p": 19, "Hg 5d": 3, "O 2p": 2, "the rest": 3}, "shares_of_the_lowest_empty_state_percent": {"C 2p": 60, "N 2p": 36, "the rest": 3}}, "structure": {"cell": {"a": 7.749, "b": 10.323, "c": 11.181, "alpha": 74.91, "beta": 89.69, "gamma": 79.29}, "sites": [["Hg", "2i", 0.2107, 0.472, 0.1538], ["C", "2i", 0.1064, 0.3235, 0.4567], ["C", "2i", 0.1463, 0.0952, 0.8207], ["C", "2i", 0.2068, 0.5789, 0.5324], ["C", "2i", 0.2009, 0.8164, 0.6989], ["C", "2i", 0.2185, 0.0033, 0.9278], ["C", "2i", 0.2348, 0.4506, 0.7261], ["C", "2i", 0.2645, 0.1747, 0.6148], ["C", "2i", 0.3031, 0.8437, 0.5989], ["C", "2i", 0.3139, 0.7217, 0.7941], ["C", "2i", 0.3275, 0.4882, 0.6171], ["C", "2i", 0.3873, 0.2407, 0.4351], ["C", "2i", 0.3946, 0.9568, 0.9014], ["O", "2i", 0.2417, 0.0483, 0.3218], ["N", "2i", 0.0516, 0.5912, 0.5914], ["N", "2i", 0.0684, 0.5126, 0.7105], ["N", "2i", 0.1068, 0.2491, 0.5726], ["N", "2i", 0.2407, 0.3257, 0.3825], ["N", "2i", 0.2775, 0.1008, 0.7376], ["N", "2i", 0.4095, 0.1648, 0.5514], ["N", "2i", 0.4308, 0.0161, 0.7873], ["N", "2i", 0.4676, 0.7672, 0.6366], ["N", "2i", 0.4747, 0.6916, 0.7566], ["H", "2i", 0.0172, 0.1573, 0.7951], ["H", "2i", 0.0644, 0.8605, 0.7032], ["H", "2i", 0.156, 0.973, 1.0141], ["H", "2i", 0.2043, 0.1212, 0.2474], ["H", "2i", 0.2139, 0.6353, 0.4371], ["H", "2i", 0.2758, 0.9095, 0.5059], ["H", "2i", 0.2832, 0.382, 0.8149], ["H", "2i", 0.2834, 0.6757, 0.8882], ["H", "2i", 0.3584, 0.0072, 0.3012], ["H", "2i", 0.465, 0.4535, 0.6058], ["H", "2i", 0.4953, 0.8815, 0.9609], ["Br", "2i", 0.1285, 0.3028, 0.0505], ["Br", "2i", 0.3054, 0.6843, 0.1725]], "relaxed_in": "r²SCAN+rVV10", "starting_structure": "a measured one from the Crystallography Open Database"}, "ground_state": {"method": "r²SCAN+rVV10", "program": "our DFT code", "energy_above_hull_meV_per_atom": 267, "magnetic_order": "none"}, "notes_on_the_results": {"notes": ["The remaining notes are on the crystal's structure and ground state.", "Its volume ends 6% smaller than in the measured structure from which it began. The calculation leaves out thermal and zero-point expansion."]}, "run_times": {"this_property": ["Our DFT code, r²SCAN+rVV10 single point with density of states (72 atoms, 36 k-points, 288-point k-mesh for the density of states): 9.4 min on 16 vCPUs (Intel Xeon)."]}}